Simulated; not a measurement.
{"formula": "PaTl3Po4", "space_group": "Cmmm", "property": "Bader charges", "method": {"name": "r²SCAN+rVV10, with Bader's analysis of the density", "program": "our DFT code", "known_error": "In our tests on over 100 crystals, our DFT code's and VASP's mean charges of an element differed by 0.01 e in the median, and by about 0.3 e at most, in perchlorates, where our DFT code's match a calculation with all the electrons."}, "notes": ["Sites are numbered by element in the order of the structure's list, and are given only where an element's atoms differ by 0.05 e or more.", "A Bader charge is not an oxidation state: in a salt it's usually smaller, and in an alloy it also counts how the atoms share the space.", "Our own script averages the atoms' charges, and gives any maximum of the density on a bond between two like atoms of a non-metal or metalloid to those atoms.", "The values leave out spin–orbit coupling.", "The remaining notes are on the crystal's structure and ground state.", "Nearly all the compounds of Po from which the hull is built are copies of like elements' compounds, so a missing competing phase is likelier than usual.", "Few compounds of Pa have been made, so a missing competing phase is likelier than usual.", "Without spin–orbit coupling, the gap in r²SCAN+rVV10 of a compound of Pb, Bi or Po can be far wider than the real one, as it is in PbTe and Bi₂Te₃.", "With spin–orbit coupling a gap in r²SCAN+rVV10 is usually too narrow, so it needn't be nearer the real one than the gap without."], "structure": {"cell": {"a": 9.827, "b": 13.385, "c": 4.6}, "sites": [["Pa", "2a", 0, 0, 0], ["Tl", "2b", 0.5, 0, 0], ["Tl", "4f", 0.25, 0.25, 0.5], ["Po", "4h", 0.2198, 0, 0.5], ["Po", "4i", 0, 0.2255, 0]], "relaxed_in": "r²SCAN+rVV10", "starting_structure": "a guess, made by putting other elements into another crystal's structure, with its cell estimated from like compounds, by learned potentials and a fit to DFT's volumes"}, "values": {"mean_charges_e": {"Pa": 1.71, "Tl": 0.38, "Po": -0.72}, "charges_of_unlike_sites_e": {"Tl1": 0.48, "Tl2": 0.33, "Po1": -0.77, "Po2": -0.66}, "mean_basin_volumes_Å3": {"Pa": 24.4, "Tl": 33.1, "Po": 44.7}}, "ground_state": {"method": "r²SCAN+rVV10", "program": "our DFT code", "energy_above_hull_meV_per_atom": 22, "magnetic_order": "none"}, "notes_on_the_results": {"notes": ["The remaining notes are on the crystal's structure and ground state.", "Spin–orbit coupling takes the ground state's density of states at the Fermi level from 0.00 to 0.57 per eV per atom."]}, "run_times": {"this_property": ["Our DFT code, r²SCAN+rVV10 single point with Bader charges (8 atoms, 120 k-points): 47 s on 4 vCPUs (Intel Xeon)."]}}